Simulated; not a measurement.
{"formula": "CdAs2", "space_group": "Pna2_1", "property": "refractive index and optical absorption", "method": {"name": "r²SCAN+rVV10 by independent particles, moved to HSE06's gap, without excitons, local fields, phonons or spin–orbit coupling", "program": "dft", "known_error": "In our tests on 54 crystals with direct gaps over 1.2 eV, it missed the refractive index measured below the gap by 3% on average, while Abbe numbers were about a quarter too high, and absorption near the edge was often only half the measured."}, "notes": ["The onsets share the error of HSE06's gap. In our tests on 150 semiconductors to which it gave 1 to 4 eV, HSE06 missed the measured gap by 0.3 eV on average, and was up to about 1 eV too narrow in ionic ones.", "Coordinates of k are in the reciprocal axes of the conventional cell.", "The remaining notes are on the crystal's structure and ground state.", "The gap in r²SCAN+rVV10 is typically 20 to 30% too narrow, by our tests."], "caution": "Some of these results are doubtful; see the notes after them.", "values": {"refractive_index_at_long_wavelengths": 3.18, "electronic_permittivity": 10.1, "refractive_index_at_589_nm": 4.09, "refractive_index_at_589_nm_by_polarisation": {"along a": 3.91, "along b": 4.17, "along c": 4.18}, "birefringence_at_long_wavelengths": 0.092, "birefringence_at_589_nm": 0.274, "abbe_number": null, "onset_of_direct_absorption_at_1_per_μm_eV": 1.74, "onset_above_band_gap_eV": 0.1, "onset_of_direct_absorption_at_10_per_μm_eV": 2.04, "direct_absorption_at_589_nm_per_μm": 12, "efficiency_of_an_ideal_solar_cell_0.5_μm_thick_by_direct_absorption_percent": 26.4}, "measured": ["Measured on CdAs2 (I4122): electronic permittivity 10 (high-frequency reflectivity).", "Measured on CdAs2 (I4122): size of the birefringence 0.3 (at 10000 nm, optically positive, infrared dispersion of the refractive indices).", "Measured on CdAs2 (I4122): size of the birefringence 0.36 (at 1300 nm, optically positive, infrared dispersion of the refractive indices)."], "structure": {"cell": {"a": 10.315, "b": 5.673, "c": 5.546}, "sites": [["Cd", "4a", 0.1514, 0.1091, 0], ["As", "4a", 0.0061, 0.7428, 0.1541], ["As", "4a", 0.1292, 0.434, 0.3407]], "relaxed_in": "r²SCAN+rVV10", "starting_structure": "a calculated one from the Alexandria database"}, "ground_state": {"method": "r²SCAN+rVV10", "program": "dft", "energy_above_hull_meV_per_atom": 24, "magnetic_order": "none"}, "notes_on_the_results": {"notes": ["Every transition is moved up by 0.40 eV, which makes the least direct gap 1.65 eV, as in HSE06. That is also its band gap, to within 0.02 eV.", "The transition across r²SCAN+rVV10's least direct gap, at the zone-boundary point k = (0.5, 0.5, 0.5), is allowed: its Kane energy 2|p|²/m is 1.80 eV, as a mean over polarisations (5.4 along a, 0.00 along b and 0.00 along c). Several states lie at each end, and the Kane energy is summed over those at one end.", "Some polarisation reaches 1 per μm at 1.67 eV, and at 1.97 eV all of them do, a spread of 0.31 eV. By axis, it is first reached at 1.67 eV along a, 1.97 eV along b and 1.85 eV along c.", "Up to 9 eV, the mean ε₂, smoothed, has peaks of 12 at 2.6 eV, 11 at 3.4 eV, 12 at 4.3 eV and 11 at 5.5 eV.", "Light of 589 nm lies above the direct gap, so the index there is the real part of a complex one, which we haven't tested and which can change fast with the wavelength. The mean index rises by 0.1864 from 656 to 486 nm, for an Abbe number of 16.6, which doesn't count, since the crystal absorbs at or near those wavelengths.", "Sunlight (AM1.5G) offers 24.2 mA/cm² above the band gap of 1.65 eV, of which a film 500 nm thick on a mirror, with no reflection at its front, absorbs 21.4. With only the radiative loss of a perfect absorber with that gap, a film's efficiency would be 26.4%.", "The remaining notes are on the crystal's structure and ground state.", "The crystal lies 24 meV per atom above another structure of this formula, one from the Materials Project in space group I4_122."]}, "run_times": {"this_property": ["HSE06 single point with band energies (12 atoms, 75 k-points, bands at 9 k-points): 2.1 min on 16 vCPUs (AMD EPYC).", "r²SCAN+rVV10 single point with independent-particle optics, 2 runs (12 atoms, 75 k-points): 46 s (1 k-point for the optics, 19 empty bands) and 14 min (59 empty bands) on 4 vCPUs (AMD EPYC).", "Together these used 91 vCPU-minutes."]}}